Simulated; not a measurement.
{"formula": "InF3", "space_group": "R-3c", "property": "the gap and the moments in HISS, a hybrid with two range separations", "method": {"name": "a middle-range hybrid, starting from the crystal as relaxed in r²SCAN", "program": "dft", "run_in": "HISS", "in_general": "HISS has exact exchange only at middle range (Lucero et al., 2012). Spin–orbit coupling and zero-point motion are left out. Allowing for those, in our tests it usually beat HSE06 in main-group semiconductors above 1.5 eV (tetrahedral ones mostly within 0.3), copper and silver halides, and wide-gap ionic crystals, though there it stays too narrow. Narrower gaps were too wide, and transition-metal oxides' by up to 3 eV. The DFT code gives the levels and the moments, and our own scripts find the band edges among them.", "caveats": ["The authors of HISS fitted its three parameters partly to the band gaps of a small set of solids, and this crystal may have been among them."]}, "notes": ["The DFT code calculated the crystal as relaxed in r²SCAN, with no atom moved, in HISS, which has exact exchange only at middle range, on PBE: at most 36%, where two electrons are 0.8 Å apart, and none where they meet or are far apart."], "structure": {"cell": {"a": 5.296, "c": 14.602}, "sites": [["In", "6b", 0, 0, 0], ["F", "18e", 0.3671, 0, 0.25]], "relaxed_in": "r²SCAN", "starting_structure": "a measured one from the Crystallography Open Database"}, "values": {"band_gap_by_HISS_in_eV": 7.62, "excess_of_the_least_direct_gap_over_the_band_gap_by_HISS_in_eV": 0.01}, "notes_on_the_results": {"notes": ["Band gap (HISS): 7.62 eV, indirect, from the zone-boundary point k = (0, 0.5, 1) to Γ. The least direct gap is 7.63 eV, at Γ. r²SCAN's own gap is 5.13 eV, and its least direct gap is 5.18 eV. Here k is in the reciprocal axes of the conventional cell."]}, "run_times": {"this_calculation": ["HISS single point with band energies (8 atoms, 50 k-points, bands at 3 k-points): 21 s on 16 vCPUs (AMD EPYC)."]}}